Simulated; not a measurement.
{"property": "core-level binding energies and their shifts (XPS)", "surface": "bare C54-TiSi₂(001)", "species": "H2O2 (hydrogen peroxide), adsorbed whole. 1 of its O is bonded to 1 Ti of the surface.", "structure_from": "r²SCAN+rVV10 in our DFT code relaxed it, after a search with a learned potential. It's the lowest structure found in which the adsorbate stays whole, but the search also met a lower product of a reaction. In that functional it lies at -1.18 eV from the clean slab and the free adsorbate.", "series": ["Core levels after adsorption of oxidants on bare C54-TiSi₂(001), changing the oxidant", "Core levels after adsorption of H2O2 on bare silicides and aluminides, changing the compound"], "slab": "The slab was cut from the bulk crystal, with 4 atomic layers. The lowest 2 are held at the bulk's places. Here its cell has 32 Ti, 64 Si, 2 O and 2 H in all, on 1.57 nm², which makes 0.64 of the added species per nm². This four-layer slab takes a slight (2×1) distortion, which is calculated and not a measured one. The clean face is metastable, as a rearranged form of a slab of 96 atoms lies about 1.1 eV lower in r²SCAN+rVV10.", "definition": "A binding energy is the energy that takes one electron out of that atom's core shell, with the other electrons relaxed and the nuclei held, as in the main line of an X-ray photoelectron spectrum (XPS). It counts from the Fermi level. For a shift from a gas, the clean face's work function is added. A shift is this line less the other, so that a positive one is a higher binding energy. Its initial-state part is the change in the depth of the shell's Kohn–Sham level without a hole, and its final-state part is the rest, which is negative where the hole is better screened. Satellites, multiplets and vibrations are left out.", "method": "Plane-wave PAW DFT in VASP 6.6.1, in r²SCAN, RPBE and PBEsol, all on that one structure, with a cutoff of 450 eV, real-space projectors, Gaussian smearing of 0.15 eV, a Γ-centred 3×3 mesh, and the Coulomb kernel cut off across the vacuum. The PAW files are Ti_sv, Si_GW, O and H. Each energy is the difference of two self-consistent total energies, with and without the hole (ΔSCF). The hole is spherical and has no spin, and the rest of the core is frozen. The runs have no spin. The electron goes to the Fermi level. Our own classical correction, for a charge and its mirror image with the calculated dipole, takes out the repulsion of the hole's periodic images. Charges are Bader's, from critic2, and count the hole's own. They're only a rough guide to a shift, since a hole makes its atom's basin swell, and the border between two atoms of one element moves easily. So a species' gain of Bader electrons overstates what the hole draws from the slab, most of all where its atom is bonded to the surface. A bond here is a distance within about 0.4 Å of the sum of two covalent radii.", "scale": "The calculation gives only differences, so each functional is made to match one measured line of each element, which no shift depends on: O 1s at 539.9 eV in H2O gas (as given by Ozaki et al., 2016); Ti 2p3/2 at 453.8 eV from the Fermi level in titanium (as given by the X-Ray Data Booklet); Si 2p3/2 at 107.1 eV in SiH4 gas (our estimate from the 107.3 eV that Ozaki et al., 2016 give for Si 2p, which we take for the doublet's centre).", "known_errors": "Our lab check was on faces of metals, clean and with atoms or small molecules. r²SCAN missed 19 measured shifts of the substrate's own top atoms by 0.07 eV on average, or 20% of their mean size (RPBE by 0.06 eV and PBEsol by 0.06 eV), and by 0.1 at most, and had the right sign in 15 of the 15 of 0.2 eV or more. It missed 34 binding energies by 0.20 eV on average, or 0.05% (RPBE by 0.26 eV and PBEsol by 0.27 eV), and by 0.7 at most. In a change of those from one species or surface to another it missed by 0.29 eV, or 23% of the changes' mean size. That met our own marks. It had no case like this one, with such a species on this sort of substrate, so these values' errors may be larger. The scale of Ti is set in a metallic crystal, and carries over to other materials less well. On such scales r²SCAN's binding energies of gases were off from measurements by -0.1 to +0.1 eV for Sn, -1.2 to -0.3 eV for Ti, -1.1 to -0.3 eV for Cr, +0.3 to +0.4 eV for Fe and +0.2 to +0.9 eV for Co (at most 0.3%), and no other element was tested. A distance between such a line and another element's has that error too, and shifts between like compounds should be surer. On the molecules by which we chose the PAW files, r²SCAN's shifts differed on average from those of all-electron PySCF, whose whole core relaxes, by 0.03 eV for O (2%; 8 molecules; 0.05 eV in the final-state part alone), 0.09 eV for Ti (3%; 3 molecules; 0.10 eV in the final-state part alone) and 0.18 eV for Si (7%; 6 molecules; 0.11 eV in the final-state part alone). In tests on Al, Cu or Ru, a line moved by 0.02 eV on average and 0.07 at most with the holes twice as far apart, at the same coverage (6 holes, in PBEsol); by 0.01 eV on average and 0.02 at most with a finer k-mesh (6 holes, in PBEsol); by 0.04 eV on average and 0.14 at most with a cutoff of 600 eV and exact projectors (6 holes, in r²SCAN). At the top of a tall species the holes' distance moved one by 0.11 eV. No thicker slab of a metal was tested. No shift of a surface species from a free molecule was checked against measurements, and such a one also has the error of the face's vacuum level. The lines are for this coverage, and include the field of the species in the other cells. In three PBEsol tests outside metals, a quarter of the coverage moved a line by 0.14 to 0.37 eV, or 14 to 27% of the species' change to the vacuum level. A line also depends on its structure: bonds 0.02 Å shorter moved one molecule's Hf 4f by 0.22 eV.", "substrate": {"about": "Its own lines are of a hole in a supercell of 108 atoms of the bulk crystal, at the slab's calculated lattice. The scales' crystals have lattices of their own, so even a pure metal's line can differ a little from the one that sets its scale.", "binding_energy_eV": {"Ti 2p3/2": {"r²SCAN": 453.35, "RPBE": 453.39, "PBEsol": 453.36}, "Si 2p3/2": {"r²SCAN": 98.97, "RPBE": 99.08, "PBEsol": 99.16}}, "clean_face's_work_function_eV": {"r²SCAN": 3.76, "RPBE": 3.66, "PBEsol": 3.84}, "work_function_with_the_species_in_r²SCAN_eV": 3.87}, "lines": [{"line": "O 1s", "atom": "O1", "which_is": "O in H2O2, bonded to H and O, and to Ti of the surface", "atoms_like_it_with_itself": 1, "bond_lengths_ang": {"H": [0.97], "O": [1.49], "surface Ti": [2.14]}, "height_over_the_clean_face's_outermost_heavy_atom_ang": 2.1, "binding_energy_eV": {"r²SCAN": 533.18, "RPBE": 533.04, "PBEsol": 533.14}, "shifts": [{"from": "free H2O2's O bonded to H and O", "eV": {"r²SCAN": -3.94, "RPBE": -4.15, "PBEsol": -3.98}, "initial-state_part_in_r²SCAN_eV": 1.24, "final-state_part_in_r²SCAN_eV": -5.18}], "in_r²SCAN": {"bader_charge_without_and_with_the_hole_e": [-0.77, -0.65], "species'_gain_of_bader_electrons_with_the_hole": 0.89, "correction_for_the_hole's_images_already_included_eV": 0.0}}, {"line": "O 1s", "atom": "O2", "which_is": "O in H2O2, bonded to H and O", "atoms_like_it_with_itself": 1, "bond_lengths_ang": {"H": [0.98], "O": [1.49]}, "height_over_the_clean_face's_outermost_heavy_atom_ang": 3.0, "binding_energy_eV": {"r²SCAN": 531.39, "RPBE": 531.32, "PBEsol": 531.36}, "shifts": [{"from": "free H2O2's O bonded to H and O", "eV": {"r²SCAN": -5.73, "RPBE": -5.87, "PBEsol": -5.77}, "initial-state_part_in_r²SCAN_eV": 0.25, "final-state_part_in_r²SCAN_eV": -5.98}], "in_r²SCAN": {"bader_charge_without_and_with_the_hole_e": [-0.61, -0.59], "species'_gain_of_bader_electrons_with_the_hole": 1.02, "correction_for_the_hole's_images_already_included_eV": 0.0}}, {"line": "Ti 2p3/2", "atom": "Ti3", "which_is": "surface Ti bonded to 8 Si, and to O of the species", "atoms_like_it_with_itself": 1, "bond_lengths_ang": {"Si": "2.56 to 2.91", "species O": [2.14]}, "height_over_the_clean_face's_outermost_heavy_atom_ang": 0.0, "binding_energy_eV": {"r²SCAN": 453.96, "RPBE": 453.96, "PBEsol": 453.93}, "shifts": [{"from": "the substrate's own line", "eV": {"r²SCAN": 0.61, "RPBE": 0.57, "PBEsol": 0.57}, "initial-state_part_in_r²SCAN_eV": 0.95, "final-state_part_in_r²SCAN_eV": -0.34}], "in_r²SCAN": {"bader_charge_without_and_with_the_hole_e": [1.32, 0.92], "correction_for_the_hole's_images_already_included_eV": 0.0}}], "agreement_of_the_functionals": {"shifts_whose_sign_they_agree_on": 3, "shifts_whose_sign_they_disagree_on": 0, "their_mean_span": "0.13 eV, or 4% of the shifts' mean size"}, "clean_face's_top_atoms'_binding_energies_in_r²SCAN_eV": ["Ti bonded to 8 Si, 0.1 Å deep: 453.74", "Ti bonded to 10 Si, 2.2 Å deep: 453.35", "Ti bonded to 10 Si, 2.1 Å deep: 453.68"], "structure": {"about": "In Å, with z along the outward normal. The atoms with lines are numbered, and the rest of the species and the slab's nearest atoms follow.", "cell_ang": [[12.547, 0.0, 0.0], [-1.763, 12.492, 0.0], [0.0, 0.0, 20.0]], "atoms": ["O1 0.00 0.00 0.00", "O2 -1.20 0.03 0.88", "Ti3 -0.29 0.19 -2.11", "H 0.37 -0.88 0.21", "H -1.89 -0.21 0.22", "Si 0.13 -1.12 -4.28", "Si -1.13 2.63 -2.22", "Si -0.81 1.49 -4.33", "Si -2.21 -1.75 -2.14", "Si -3.08 0.63 -2.14", "Si 2.40 -0.51 -2.22", "Si 0.60 -2.56 -2.11", "Si 1.40 2.55 -2.23", "Ti 1.89 1.01 -4.26", "Ti -2.60 -0.55 -4.35"]}, "run_times": ["the ground state of a slab in VASP, in PBEsol and then RPBE and then r²SCAN (100 atoms): 1,864 s on 16 vCPUs (AMD EPYC).", "a core hole of a slab in VASP, in PBEsol and then RPBE and then r²SCAN, 3 runs (100 atoms): 2,105 to 3,725 s each on 16 vCPUs (AMD EPYC, Intel Xeon)."]}